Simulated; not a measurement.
{"step": "Al(CH3)2I* → Al(CH3)2* + I*", "face": "Al₃Ti(110)", "about": "Part of a network of reactions for the thermal atomic layer deposition of Al3Ti on itself. The slab was cut from the crystal at rev-vdW-DF2's lattice (a = 3.833, c = 8.610 Å), and is 8.1 Å thick, with its lowest 57% of atoms held and Al outermost. In rev-vdW-DF2 it had the lowest surface energy of 23 endings of 9 low-index faces that aren't polar, each in its smallest cell, at chemical potentials midway between those of the film's equilibria with its two neighbouring solids. In rev-vdW-DF2's tests of this slab with Cl, CO and an adatom, a finer k-mesh than the energies' moved an energy of adsorption by up to 0.03 eV (1.9%), a wider cell (where the site was the same) by 0.007 eV (0.5%), and more held layers by 0.07 eV (4.5%), where the percentages are of those energies' mean size.", "method": "Plane-wave PAW DFT in our DFT code. rev-vdW-DF2 made the structures and vibrations, from starts that learned potentials proposed, and r²SCAN+rVV10, optB88-vdW and RPBE are single points on those structures. optB88-vdW is close kin to rev-vdW-DF2, so their agreement shows little, and RPBE has no dispersion, so it binds large fragments too weakly. A star marks what is adsorbed. Each fragment is alone in its cell on a clean face, where a film that grows is crowded and rough. Energies are electronic, with no zero-point energy unless they say so. The slab is Al66Ti18, with its lowest 48 atoms held, in a cell of 1.40 nm² by 25 Å, with a dipole correction. Its k-mesh is 2×2 shifted for structures and 3×3 shifted for energies, which are extrapolated from a Gaussian smearing of 0.2 eV. Each energy had a search for lower electronic states. rev-vdW-DF2's also tested for a magnet, and the other methods have spin only where it found one. Wavenumbers are with the slab held still, so by the reduced mass the stretch of a bond to one of its atoms is too low, by up to about half where that atom is much the lighter. Reactants and products are each at their lowest found, and apart, from runs that aren't among those timed here. Free molecules and solids were relaxed in rev-vdW-DF2 too, in cells and meshes of their own, and each method has one cutoff for them and the slab. Atoms count as bonded within 1.22 times the sum of their covalent radii plus 0.1 Å, and hollows of different stacking aren't told apart.", "search": "The learned potential PET-MAD began 18 scans and 40 guesses with the bonds half made, and refined the lowest, which it also tried at 24 other places. Another learned potential climbed from 32 copies of the lowest tops. DFT tried 5 of the lowest paths, and a lower one may exist. Moves between sites and conformers are taken to be faster than the step. One calculator jumped between all these structures, which is the likely cause of any warning on its trajectory's energy.", "known_errors": ["Against 15 barriers of small molecules on Ru, Rh, Ir and NiAl, derived from measurements (three are those of functionals that match molecular beams, one of them RPBE), the mean absolute error was 0.41 eV (46% of the mean size) in rev-vdW-DF2, 0.50 (55%) in r²SCAN+rVV10, 0.35 (39%) in optB88-vdW and 0.16 (18%) in RPBE. On average rev-vdW-DF2 put the 7 from the gas 0.56 eV (77%) too low, the 5 splittings on the surface 0.29 eV (31%) too low and the 3 recombinations 0.28 eV (22%) too high. In rev-vdW-DF2, 29 differences between them of over 0.2 eV (0.87 on average) were 58% off, and 86% had the right sign. So rev-vdW-DF2 missed our pass mark (0.2 eV and 25%, with differences under 50% off and 85% right in sign). RPBE met it. Trends between faces are barely tested. No measured case had a halogen, a precursor or a large ligand, or was on Mo or a silicide.", "In all 26 whole reactions that were checked against tabulated enthalpies (of metal halides, carbonyls and RuO₄), all four methods put the way from the gaseous precursor to the film too far uphill, by a mean 1.6 to 1.9 eV a molecule (47% to 57% of the mean size). Their spread doesn't show this error, and how it's shared among the steps is unknown.", "A random 162 steps were searched again on PET-MAD alone, about three times as hard and from another seed. In rev-vdW-DF2 its top was over 0.1 eV lower (about 14% of a typical barrier) in 24, and that much higher in 11. Only 10 of the lower ones were converged saddles that lead to the products, and those were at most 0.5 eV lower.", "As a test of the program alone, VASP made r²SCAN+rVV10 single points on the same structures for 1099 steps of smaller fragments without spin. Its barriers differed from our DFT code's by a mean 0.004 eV (0.6% of their mean size), and by at most 0.03."], "outcome": "On the lowest proposed path DFT found no saddle, and its start relaxed straight to the products. The top is no stationary point: DFT relaxed it with its reacting coordinates held where PET-MAD's path was highest, and with springs on any other bond within the adsorbate that was about to part.", "top_above_the_reactants_eV": {"rev-vdW-DF2": -0.04, "r²SCAN+rVV10": -0.11, "optB88-vdW": -0.02, "RPBE": -0.03, "range": "0.09 eV, of values near zero (0.09 eV without RPBE)"}, "top_above_the_free_molecule_eV": {"rev-vdW-DF2": -1.36, "r²SCAN+rVV10": -1.48, "optB88-vdW": -1.31, "RPBE": -0.41, "range": "1.07 eV, 94% of their mean size (0.17 eV without RPBE)", "signs": "agree"}, "reaction_energy_eV": {"rev-vdW-DF2": -0.07, "r²SCAN+rVV10": -0.12, "optB88-vdW": -0.08, "RPBE": -0.19, "range": "0.12 eV, 104% of their mean size (0.05 eV without RPBE)", "signs": "agree"}, "rates": {"about": "By transition-state theory, at kT/h over the highest in free energy of the top and the two sides, with no tunnelling, diffusion or count of equivalent paths. Where two fragments meet, a constant is per site, and is to be multiplied by both coverages. The adsorbate's atoms vibrate harmonically on a rigid slab, with imaginary modes and those under 50 cm⁻¹ raised to that, which understates the entropy of what is loosely bound.", "°C": [200, 300, 400], "forward": {"rev-vdW-DF2_zero_point_change_to_the_top_eV": 0.0, "rev-vdW-DF2_prefactor_over_the_top_at_300_°C_per_s": "1.1e+12", "log10_rate_constant_per_s": {"rev-vdW-DF2": [12.4, 12.3, 12.3], "r²SCAN+rVV10": [13.0, 12.9, 12.8], "optB88-vdW": [12.2, 12.1, 12.1], "RPBE": [12.3, 12.3, 12.2], "range": [0.8, 0.8, 0.7], "range_without_RPBE": [0.8, 0.8, 0.7]}}, "backward": {"rev-vdW-DF2_zero_point_change_to_the_top_eV": 0.01, "rev-vdW-DF2_prefactor_over_the_top_at_300_°C_per_s": "3.2e+11", "log10_rate_constant_per_s": {"rev-vdW-DF2": [11.1, 11.1, 11.2], "r²SCAN+rVV10": [11.2, 11.3, 11.4], "optB88-vdW": [10.8, 10.9, 11.0], "RPBE": [9.7, 10.0, 10.2], "range": [1.5, 1.3, 1.2], "range_without_RPBE": [0.4, 0.4, 0.4]}}, "from_the_gas": {"about": "Of an ideal gas that is trapped at every collision, and then either leaves or takes this step, on 15 sites a nm².", "collisions_per_site_and_s_at_10_Pa": [6000.0, 5400.0, 5000.0], "log10_chance_per_collision": {"rev-vdW-DF2": [0.0, 0.0, 0.0], "r²SCAN+rVV10": [0.0, 0.0, 0.0], "optB88-vdW": [0.0, 0.0, 0.0], "RPBE": [-2.0, -2.6, -3.0], "range": [2.0, 2.6, 3.0], "range_without_RPBE": [0.0, 0.0, 0.0]}}}, "in_rev-vdW-DF2": {"apart": {"Al(CH3)2I*": "Al to 4 Al and 1 Ti; I to 2 Al", "Al(CH3)2*": "Al to 4 Al and 1 Ti", "I*": "I to 2 Al"}, "along_the_path": {"top": {"eV_against_the_top_on_the_structures_mesh": 0.0, "parting_Al1–I10_Å": 2.83, "bonded": "Al to 3 Al and 1 Ti; C to 1 Al; I to 1 Al"}, "after": {"eV_against_the_top_on_the_structures_mesh": -0.14, "parting_Al1–I10_Å": 3.56, "bonded": "Al to 4 Al and 1 Ti; C to 1 Al; I to 2 Al"}}, "at_the_top": {"bonds_to_the_slab_Å": {"Al1–Al(s)": [2.66, 2.88, 3.11], "Al1–Ti(s)": [2.78], "C6–Al(s)": [2.1], "I10–Al(s)": [2.85]}, "own_bonds_Å": {"Al1–C2": 1.98, "Al1–C6": 2.41, "Al1–I10": 2.83}, "bader_charge_e": -1.05, "bader_charges_e": {"Al1": 1.17, "C2": -0.7, "C6": -0.84, "I10": -0.69}, "work_function_eV": {"clean": 4.3, "with_it": 4.41}, "d_band_centre_of_the_bonded_atoms_when_clean_eV": 1.23, "largest_move_of_a_slab_atom_Å": 0.2, "wavenumbers_cm-1": "23 35 59 77 91 120 139 145 177 204 219 261 394 559 596 629 638 663 1171 1190 1377 1385 1394 1401 2906 2912 2965 2984 3001 3004", "structure_Å": "Al1 0.00 0.00 1.51; C2 -0.57 1.13 3.03; H3 -1.61 1.47 2.91; H4 -0.50 0.60 3.99; H5 0.06 2.03 3.10; C6 -1.36 -1.84 2.28; H7 -1.52 -2.93 2.34; H8 -2.29 -1.36 2.60; H9 -0.60 -1.65 3.06; I10 2.25 -1.24 2.72; Ti(s) 0.19 0.25 -1.25; Al(s) -1.23 -1.96 0.19; Al(s) 1.58 -1.89 0.02; Al(s) -1.19 2.41 -0.06"}}, "notes": ["Past the top further bonds part, to give Al(CH3)* + CH3* + I*, so the path doesn't end at the equation's products, and any backward rate follows only from detailed balance.", "No barrier was sought between the gas and its adsorbed state.", "In rev-vdW-DF2, r²SCAN+rVV10, RPBE the top lies below the reactants or the products, so the barrier is only the rise to the higher of those."], "run_times": ["a search for a fragment's poses with the learned potential PET-MAD (94 atoms): 469 s on 16 vCPUs (AMD EPYC).", "a search for a step's saddles with the learned potential PET-MAD (94 atoms): 1,390 s on 16 vCPUs (Intel Xeon).", "rev-vdW-DF2 search for a saddle and its ends in our DFT code, with the learned potential PET-MAD choosing the steps, 2 runs (94 atoms): 284 to 810 s each on 16 vCPUs (AMD EPYC).", "rev-vdW-DF2 relaxation of a slab in our DFT code (84 atoms): 22 s on 16 vCPUs (AMD EPYC).", "rev-vdW-DF2 single point on a slab in our DFT code, with a search for lower electronic states, 3 runs (84 to 94 atoms): 16 to 825 s each on 16 vCPUs (AMD EPYC, Intel Xeon).", "r²SCAN+rVV10 single point on a slab in our DFT code, with a search for lower electronic states, 2 runs (84 to 94 atoms): 87 to 367 s each on 16 vCPUs (AMD EPYC, Intel Xeon).", "optB88-vdW single point on a slab in our DFT code, with a search for lower electronic states, 2 runs (84 to 94 atoms): 23 to 134 s each on 16 vCPUs (AMD EPYC, Intel Xeon).", "RPBE single point on a slab in our DFT code, with a search for lower electronic states, 2 runs (84 to 94 atoms): 21 to 71 s each on 16 vCPUs (AMD EPYC, Intel Xeon).", "searches for saddles and their ends with a learned potential, and not DFT (94 atoms): 8 s on one shared H100.", "rev-vdW-DF2 force constants of an adsorbate by finite differences in our DFT code, 2 runs (94 atoms): 374 to 420 s each on 16 vCPUs (AMD EPYC)."]}